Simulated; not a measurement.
{"formula": "LiZn(CO3)(OH)", "space_group": "Pmn2_1", "property": "point defect", "of": {"defect": "N on O's site", "site": ["O", "2a", 0, 0.1485, 0.1996]}, "method": {"name": "r²SCAN supercell at one k-point, searched from several starting structures in PBEsol, corrected for its size, and set against HSE06's band edges", "program": "VASP 6.6.1, with our DFT code for the band edges and the permittivity, and pydefect 0.10.1 for the correction", "known_error": "Twenty-four acceptors' levels were 0.26 eV from measured ones on average, and mostly too deep; formation energies were 0.5 eV off for Schottky and Frenkel pairs, nearly all in halides, and a like calculation of neutral oxygen vacancies was 0.8 eV off."}, "notes": ["H₂, N₂ and O₂ are taken as no richer than at 1000 K and 1 bar, and all else is at 0 K.", "The remaining notes are on the crystal's structure and ground state.", "The gap in r²SCAN is typically 20 to 30% too narrow, by our tests."], "caution": "Some of these results are doubtful; see the notes after them.", "values": {"host_band_gap_eV": 5.92, "stable_charges": [0, -1], "further_charges_may_be_stable": true, "transition_levels": [{"charges": "0/-1", "above_valence_band_eV": 2.91, "below_conduction_band_eV": 3.01}], "formation_energy_with_fermi_level_at_valence_band_top_eV": {"0": 3.66, "-1": 6.57}, "formation_energy_with_fermi_level_in_mid_gap_eV": 3.61, "growth_for_these_energies": {"favours_the_defect": "most", "chemical_potentials_from_elements_at_0_K_eV": {"N": -1.03, "O": -1.82}, "in_equilibrium_with": ["H₂ gas at 1000 K and 1 bar", "N₂ gas at 1000 K and 1 bar", "solid Li₂CO₃ from the Materials Project", "solid ZnCO₃ from the Materials Project", "solid ZnO from the Materials Project"]}, "unpaired_electrons": {"0": 1, "-1": 0}, "capture_of_a_carrier": {"charge_before": 0, "captures": "electron", "zero_phonon_line_eV": 3.01, "relaxation_energy_eV": 1.16, "mean_phonon_energy_meV": 107, "huang_rhys_factor": 10.9, "classical_barrier_to_nonradiative_capture_eV": 0.74, "emission_peak_if_radiative_eV": 1.85, "emission_width_at_300_K_eV": 0.84}}, "structure": {"cell": {"a": 3.305, "b": 5.292, "c": 9.531}, "sites": [["Li", "2a", 0, 0.1668, 0], ["Zn", "2a", 0, 0.4295, 0.338], ["H", "2a", 0, 0.6283, 0.029], ["C", "2a", 0, 0.9413, 0.2715], ["O", "2a", 0, 0.1485, 0.1996], ["O", "2a", 0, 0.5258, 0.9436], ["O", "2a", 0, 0.728, 0.2079], ["O", "2a", 0, 0.9549, 0.4061]], "relaxed_in": "r²SCAN", "starting_structure": "a calculated one from the Open Quantum Materials Database"}, "ground_state": {"method": "r²SCAN", "program": "our DFT code", "energy_above_hull_meV_per_atom": 0, "magnetic_order": "none"}, "notes_on_the_results": {"notes": ["Charges from +1 to −1 were calculated, in a supercell of 96 atoms whose images lie 10.6 Å apart. There, at one mean-value k-point, away from Γ, VASP relaxed ten defect structures with PBEsol, and then, with r²SCAN, the best at each charge that the defect held. A relaxation stops, often at its first step in the second functional, once it is predicted to gain under 4 meV more in the first or 8 meV in the second, and that gain is counted. One that runs out of steps may have up to 50 meV left. The size correction (after Kumagai and Oba) uses a static permittivity of 4.6 to 7.7 by axis. Of three sites it is on the one that is lowest at a charge of −1, by 0.12 and 0.29 eV in PBEsol. Its other charges were started only there, and on another site its levels may differ. Of the four sites that O has, only three were calculated.", "Aligned by the mean electrostatic potential, HSE06's valence-band top lies 0.94 eV below r²SCAN's, and its conduction-band bottom 0.46 eV above r²SCAN's, whose gap is 4.52 eV with the supercell's settings. Unless it is said below, a deep level stays put while those edges move, so its depth changes by that edge's shift.", "At a charge of −1, it has 1 C at 1.28 Å, 1 Li at 1.89 Å and 1 Zn at 1.89 Å, where O had 1 C at 1.29 Å, 1 Li at 1.90 Å and 1 Zn at 1.99 Å. At a charge of 0, with one unpaired electron and 56% of the atoms' spin on one N, it has 1 C at 1.30 Å, 1 Zn at 1.98 Å and 1 Li at 2.04 Å, where O had 1 C at 1.29 Å, 1 Li at 1.90 Å and 1 Zn at 1.99 Å. At a charge of +1, it has 1 C at 1.29 Å, 1 Zn at 1.99 Å and 1 Li at 2.09 Å, where O had 1 C at 1.29 Å, 1 Li at 1.90 Å and 1 Zn at 1.99 Å.", "At a charge of 0 the defect can capture an electron from the conduction-band bottom, which frees 3.01 eV. The atoms then move, by 2.1 amu^½ Å in mass-weighted distance, and give 1.16 eV to phonons, so the emission peaks at 1.85 eV. Of that relaxation, 0.42 eV is the correction for the cell's size, mostly for the ions' polarisation beyond it. The motion and its forces are only those within the cell. By the forces that set off that motion, the phonons' mean energy is 107 meV, and so the Huang–Rhys factor is 11. That makes the band 0.83 eV wide at half its height in the cold, and 0.84 eV at 300 K. The two states' parabolas cross 0.74 eV up, which is the classical barrier to capture without light. Any error in HSE06's gap passes into these energies. Stiff modes rule the phonons' mean energy, so the Huang–Rhys factor is a lower bound. The electron is taken from its band's edge, though by this method it first traps itself in this crystal, by 0.53 eV, which would lower the zero-phonon line by as much. In our tests in GaN, this method's emission peaks were 0.15 to 0.9 eV too low.", "At a charge of +1, but for the move of the valence-band top to HSE06's, holes are bound hardly more deeply than in the perfect crystal, if at all, and may lie on the host. So that charge isn't counted. Whether a charge more positive than 0 is stable isn't known, since that turns on an energy that this method can't give.", "These numbers aren't settled, and are only for information. With the Fermi level at the valence-band top, the formation energy came out at 3.32 eV at a charge of +1. Counted from the valence-band top, the runs put the level (+1/0) at 0.34 eV.", "Only the nearest neighbours are listed, so longer bonds may be left out. HSE06 often makes so wide a gap too narrow, by a few tenths of an eV or, in the widest, by over 2 eV, so levels may lie further from one edge or both than is given, and one just inside the true gap may be missed. The edges' error also passes into the formation energies of charged states, and of those with a shallow or localised carrier."]}, "run_times": {"this_property": ["Our DFT code, r²SCAN single point (16 atoms, 60 k-points): 9 s on 4 vCPUs (Intel Xeon).", "Our DFT code, HSE06 single point with band energies (16 atoms, 30 k-points, bands at 3 k-points): 36 s on 16 vCPUs (AMD EPYC).", "Our DFT code, r²SCAN single point with band energies (16 atoms, 150 k-points, bands at 4 k-points): 14 s on 4 vCPUs (Intel Xeon).", "Our DFT code, r²SCAN DFPT Γ-point phonons, permittivity and Born charges with their ground state (16 atoms, 60 k-points, further k-points of its own for the field's response): 35 s on 16 vCPUs (AMD EPYC).", "pydefect, finite-size charge corrections, 12 runs: 2 to 3 s each on 4 vCPUs, summing to 29 s.", "Its runs, timed or not, include those on the perfect crystal, and any on an element, but not those behind its hull of competing phases."]}}